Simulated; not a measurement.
{"formula": "(ClO2)GeF5", "space_group": "C222_1", "property": "band gap under pressure", "method": {"name": "r²SCAN+rVV10, from cells of slightly less and more volume with the shape and atoms relaxed, at 0 K", "program": "dft", "known_error": "In our tests of r²SCAN on nine mostly stiff crystals without moments, the gap's dE/d ln V was on average 1.0 eV from the measured one and its dE/dP 7 meV per GPa, though a soft crystal's error per GPa can be many times that."}, "notes": ["Its molecules, chains or layers are only weakly bound to one another, so the modulus, and any slope per GPa, is rough.", "The remaining notes are on the crystal's structure and ground state.", "The gap of a halide in r²SCAN+rVV10 is typically 25 to 35% too narrow, by our tests."], "caution": "Some of these results are doubtful; see the notes after them.", "structure": {"cell": {"a": 7.408, "b": 14.515, "c": 8.811}, "sites": [["Ge", "8c", 0.1153, 0.1155, 0.433], ["Cl", "4b", 0, 0.3879, 0.25], ["Cl", "4b", 0, 0.725, 0.25], ["O", "8c", 0.0693, 0.3244, 0.6249], ["O", "8c", 0.0928, 0.4369, 0.3643], ["F", "4a", 0.9755, 0, 0], ["F", "4b", 0, 0.0805, 0.25], ["F", "8c", 0.087, 0.1622, 0.0026], ["F", "8c", 0.1844, 0.2213, 0.3472], ["F", "8c", 0.1952, 0.4429, 0.8667], ["F", "8c", 0.2211, 0.1394, 0.6131]], "relaxed_in": "r²SCAN+rVV10", "starting_structure": "a calculated one from the Materials Project"}, "values": {"gap_slope_with_pressure_meV_per_GPa": 87.9, "gap_slope_with_log_volume_eV": -2.8, "least_direct_gap_slope_with_log_volume_eV": -2.56, "hydrostatic_bulk_modulus_GPa": 31.8}, "ground_state": {"method": "r²SCAN+rVV10", "program": "dft", "energy_above_hull_meV_per_atom": 0, "band_gap_eV": 2.45, "magnetic_order": "none"}, "notes_on_the_results": {"notes": ["With 2% less and more volume (steps of 0.02 in ln V), and the shape and atoms relaxed, the pressure changes by +0.68 and −0.59 GPa, which is a bulk modulus of 31.8 GPa. Each 1% of volume changes a by 0.36%, b by 0.45% and c by 0.19%.", "The r²SCAN+rVV10 gap changes by +54 meV when squeezed and by −58 meV when stretched, so dE/d ln V is −2.80 eV and dE/dP is 87.9 meV per GPa.", "The least direct gap changes by +49 meV when squeezed and by −54 meV when stretched, so its dE/d ln V is −2.56 eV and its dE/dP is 80.5 meV per GPa.", "Its elastic constants didn't settle whether the structure is mechanically stable, and these results are for it with its symmetry kept."]}, "run_times": {"this_property": ["r²SCAN+rVV10 relaxation in a fixed cell, 6 runs (36 atoms, 90 k-points): from 25 s (1 step) to 62 s (5 steps) on 16 vCPUs (AMD EPYC), summing to 4.4 min.", "r²SCAN+rVV10 single point with band energies, 3 runs (36 atoms, 3×3×3 k-mesh, bands at 27 k-points): 17 to 18 s each on 16 vCPUs (AMD EPYC), summing to 52 s.", "Together these used 85 vCPU-minutes."]}}